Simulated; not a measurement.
{"formula": "ZnGeP2", "space_group": "I-42d", "property": "band gap under pressure", "method": {"name": "r²SCAN, from cells of slightly less and more volume with the shape and atoms relaxed, at 0 K", "program": "dft", "known_error": "In our tests of r²SCAN on nine mostly stiff crystals without moments, the gap's dE/d ln V was on average 1.0 eV from the measured one and its dE/dP 7 meV per GPa, though a soft crystal's error per GPa can be many times that."}, "notes": ["The remaining notes are on the crystal's structure and ground state.", "The gap in r²SCAN is typically 20 to 30% too narrow, by our tests."], "caution": "The crystal's structure or ground state is in some doubt; see the notes after the results.", "values": {"gap_slope_with_pressure_meV_per_GPa": -15.6, "gap_slope_with_log_volume_eV": 1.32, "least_direct_gap_slope_with_log_volume_eV": 2.08, "hydrostatic_bulk_modulus_GPa": 84.5}, "structure": {"cell": {"a": 5.447, "c": 10.73}, "sites": [["Zn", "4a", 0, 0, 0], ["Ge", "4b", 0, 0, 0.5], ["P", "8d", 0.2542, 0.25, 0.125]], "relaxed_in": "r²SCAN", "starting_structure": "a measured one from the Crystallography Open Database"}, "measured": ["The measured bulk modulus is 79 GPa, at room temperature, by x-ray diffraction under pressure (Block et al., Physica A: Statistical Mechanics and its Applications, 1989).", "Crystals usually soften as they warm, so a modulus that is measured at room temperature tends to lie below the true one at 0 K."], "ground_state": {"method": "r²SCAN", "program": "dft", "energy_above_hull_meV_per_atom": 0, "band_gap_eV": 1.43, "magnetic_order": "none"}, "notes_on_the_results": {"notes": ["With 2% less and more volume (steps of 0.02 in ln V), and the shape and atoms relaxed, the pressure changes by +1.77 and −1.62 GPa, which is a bulk modulus of 84.5 GPa. Each 1% of volume changes a by 0.34% and c by 0.32%.", "The r²SCAN gap changes by −28 meV when squeezed and by +25 meV when stretched, so dE/d ln V is 1.32 eV and dE/dP is −15.6 meV per GPa.", "The least direct gap changes by −43 meV when squeezed and by +41 meV when stretched, so its dE/d ln V is 2.08 eV and its dE/dP is −24.6 meV per GPa.", "The remaining notes are on the crystal's structure and ground state.", "Learned potentials relaxed some other structures of this formula and put them higher, and DFT didn't calculate them, so one may still be lower."]}, "run_times": {"this_property": ["r²SCAN relaxation in a fixed cell, 5 runs (8 atoms, 245 k-points): from 11 s to 48 s (both of those: 1 step) on 4 vCPUs (Intel Xeon), summing to 2.6 min.", "r²SCAN single point with band energies, 3 runs (8 atoms, 75 k-points, bands at 42 k-points): 21 to 22 s each on 4 vCPUs (Intel Xeon), summing to 64 s.", "Together these used 15 vCPU-minutes."]}}